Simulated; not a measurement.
{"step": "cyclo[C(CHCH2)CH(O)CHCHCHCH]* → cyclo[C(CHCH)CH(O)CHCHCHCH]* + H*", "face": "Ru(10-15)", "about": "Part of a network of reactions for the thermal atomic layer deposition of Ru on itself. The slab was cut from the crystal at rev-vdW-DF2's lattice (a = 2.711, c = 4.276 Å), and is 7.2 Å thick, with its lowest 50% of atoms held. It has narrow (0001) terraces, between steps of both close-packed sorts. In rev-vdW-DF2's tests of this slab with Cl, CO and an adatom, a finer k-mesh than the energies' moved an energy of adsorption by up to 0.01 eV (0.6%), a wider cell (where the site was the same) by 0.01 eV (0.6%), and more held layers by 0.13 eV (7.0%), where the percentages are of those energies' mean size.", "method": "Plane-wave PAW DFT in our DFT code. rev-vdW-DF2 made the structures and vibrations, from starts that learned potentials proposed, and r²SCAN+rVV10, optB88-vdW and RPBE are single points on those structures. optB88-vdW is close kin to rev-vdW-DF2, so their agreement shows little, and RPBE has no dispersion, so it binds large fragments too weakly. A star marks what is adsorbed. Each fragment is alone in its cell on a clean face, where a film that grows is crowded and rough. Energies are electronic, with no zero-point energy unless they say so. The slab is Ru80, with its lowest 40 atoms held, in a cell of 1.35 nm² by 22.5 Å, with a dipole correction. Its k-mesh is 2×2 shifted for structures and 3×3 for energies, which are extrapolated from a Gaussian smearing of 0.2 eV. Each energy had a search for lower electronic states. rev-vdW-DF2's also tested for a magnet, and the other methods have spin only where it found one. Wavenumbers are with the slab held still, so by the reduced mass the stretch of a bond to one of its atoms is too low, by up to about half where that atom is much the lighter. Reactants and products are each at their lowest found, and apart, from runs that aren't among those timed here. Atoms count as bonded within 1.22 times the sum of their covalent radii plus 0.1 Å, and hollows of different stacking aren't told apart.", "search": "The learned potential PET-MAD began 18 scans and 40 guesses with the bonds half made, and refined the lowest, which it also tried at 24 other places. Another learned potential climbed from 32 copies of the lowest tops. DFT tried 2 of the lowest paths, and a lower one may exist. Moves between sites and conformers are taken to be faster than the step. One calculator jumped between all these structures, which is the likely cause of any warning on its trajectory's energy.", "known_errors": ["Against 15 barriers of small molecules on Ru, Rh, Ir and NiAl, derived from measurements (three are those of functionals that match molecular beams, one of them RPBE), the mean absolute error was 0.41 eV (46% of the mean size) in rev-vdW-DF2, 0.50 (55%) in r²SCAN+rVV10, 0.35 (39%) in optB88-vdW and 0.16 (18%) in RPBE. On average rev-vdW-DF2 put the 7 from the gas 0.56 eV (77%) too low, the 5 splittings on the surface 0.29 eV (31%) too low and the 3 recombinations 0.28 eV (22%) too high. In rev-vdW-DF2, 29 differences between them of over 0.2 eV (0.87 on average) were 58% off, and 86% had the right sign. So rev-vdW-DF2 missed our pass mark (0.2 eV and 25%, with differences under 50% off and 85% right in sign). RPBE met it. Trends between faces are barely tested. No measured case had a halogen, a precursor or a large ligand, or was on Mo or a silicide.", "A random 162 steps were searched again on PET-MAD alone, about three times as hard and from another seed. In rev-vdW-DF2 its top was over 0.1 eV lower (about 14% of a typical barrier) in 24, and that much higher in 11. Only 10 of the lower ones were converged saddles that lead to the products, and those were at most 0.5 eV lower.", "As a test of the program alone, VASP made r²SCAN+rVV10 single points on the same structures for 1099 steps of smaller fragments without spin. Its barriers differed from our DFT code's by a mean 0.004 eV (0.6% of their mean size), and by at most 0.03."], "outcome": "The top is a saddle that was converged on DFT's forces, with a negative curvature along its mode. DFT relaxations from its two sides gave the structures before and after it. Those could stop at 0.05 eV/Å, so either may be a shelf and no true minimum.", "top_above_the_reactants_eV": {"rev-vdW-DF2": 0.79, "r²SCAN+rVV10": 0.83, "optB88-vdW": 0.91, "RPBE": 1.15, "range": "0.36 eV, 39% of their mean size (0.12 eV without RPBE)"}, "reaction_energy_eV": {"rev-vdW-DF2": -0.12, "r²SCAN+rVV10": -0.19, "optB88-vdW": 0.17, "RPBE": 0.35, "range": "0.54 eV, 260% of their mean size (0.36 eV without RPBE)", "signs": "differ"}, "rates": {"about": "By transition-state theory, at kT/h over the highest in free energy of the top and the two sides, with no tunnelling, diffusion or count of equivalent paths. Where two fragments meet, a constant is per site, and is to be multiplied by both coverages. The adsorbate's atoms vibrate harmonically on a rigid slab, with imaginary modes and those under 50 cm⁻¹ raised to that, which understates the entropy of what is loosely bound.", "°C": [200, 300, 400], "forward": {"rev-vdW-DF2_zero_point_change_to_the_top_eV": -0.22, "rev-vdW-DF2_prefactor_over_the_top_at_300_°C_per_s": "2.7e+12", "log10_rate_constant_per_s": {"rev-vdW-DF2": [6.3, 7.4, 8.2], "r²SCAN+rVV10": [5.8, 7.0, 7.9], "optB88-vdW": [5.0, 6.3, 7.3], "RPBE": [2.4, 4.2, 5.5], "range": [3.9, 3.2, 2.7], "range_without_RPBE": [1.3, 1.1, 0.9]}}, "backward": {"rev-vdW-DF2_zero_point_change_to_the_top_eV": 0.06, "rev-vdW-DF2_prefactor_over_the_top_at_300_°C_per_s": "8.3e+12", "log10_rate_constant_per_s": {"rev-vdW-DF2": [2.6, 4.4, 5.7], "r²SCAN+rVV10": [1.4, 3.4, 4.9], "optB88-vdW": [4.4, 5.9, 7.0], "RPBE": [3.7, 5.3, 6.5], "range": [3.0, 2.5, 2.1], "range_without_RPBE": [3.0, 2.5, 2.1]}}}, "in_rev-vdW-DF2": {"apart": {"cyclo[C(CHCH2)CH(O)CHCHCHCH]*": "C to 1 Ru (×7); O to 1 Ru", "cyclo[C(CHCH)CH(O)CHCHCHCH]*": "C to 4 Ru; H to 2 Ru; C to 1 Ru (×5); C to 2 Ru; O to 1 Ru", "H*": "H to 2 Ru"}, "along_the_path": {"before": {"eV_against_the_top_on_the_structures_mesh": -0.59, "parting_C1–H2_Å": 1.13, "bonded": "C to 2 Ru; C to 1 Ru (×6); O to 1 Ru"}, "top": {"eV_against_the_top_on_the_structures_mesh": 0.0, "parting_C1–H2_Å": 1.69, "bonded": "C to 2 Ru; H to 1 Ru; C to 1 Ru (×6); O to 1 Ru"}, "after": {"eV_against_the_top_on_the_structures_mesh": -0.57, "parting_C1–H2_Å": 2.81, "bonded": "C to 2 Ru; H to 2 Ru; C to 1 Ru (×6); O to 1 Ru"}}, "at_the_top": {"bonds_to_the_slab_Å": {"C1–Ru(s)": [2.04, 2.14], "H2–Ru(s)": [1.67], "C4–Ru(s)": [2.22], "C6–Ru(s)": [2.24], "C7–Ru(s)": [2.37], "C9–Ru(s)": [2.14], "C11–Ru(s)": [2.43], "C13–Ru(s)": [2.11], "O17–Ru(s)": [2.0]}, "own_bonds_Å": {"C1–C4": 1.43, "C4–C6": 1.5, "C6–C7": 1.44, "C7–C9": 1.45, "C9–C11": 1.44, "C11–C13": 1.44, "C6–C15": 1.55, "C13–C15": 1.53, "C15–O17": 1.41}, "bader_charge_e": -1.21, "bader_charges_e": {"C1": -0.31, "C4": -0.11, "C6": -0.09, "C7": -0.12, "C9": -0.12, "C11": -0.12, "C13": -0.15, "C15": 0.55, "O17": -0.96}, "work_function_eV": {"clean": 4.87, "with_it": 4.36}, "d_band_centre_of_the_bonded_atoms_when_clean_eV": -1.41, "largest_move_of_a_slab_atom_Å": 0.13, "wavenumbers_cm-1": "788i 114 141 163 249 272 285 334 353 397 403 433 438 479 509 514 562 584 604 706 730 769 784 810 853 872 890 928 951 963 1008 1046 1110 1122 1210 1219 1230 1256 1291 1329 1342 1364 1400 1757 2792 2926 2950 2964 2978 3037 3077", "structure_Å": "C1 0.00 0.00 1.50; H2 -0.44 -1.61 1.26; H3 0.73 0.00 2.33; C4 -1.08 0.94 1.62; H5 -0.96 1.62 2.48; C6 -2.53 0.77 1.27; C7 -3.33 1.96 1.38; H8 -2.79 2.92 1.44; C9 -4.72 1.98 1.81; H10 -5.06 2.84 2.39; C11 -5.39 0.71 1.94; H12 -6.39 0.70 2.39; C13 -4.66 -0.53 1.83; H14 -5.09 -1.39 2.37; C15 -3.14 -0.55 1.81; H16 -2.77 -0.67 2.85; O17 -2.67 -1.67 1.09; Ru(s) 0.40 1.53 0.06; Ru(s) 0.69 -1.29 0.07; Ru(s) -3.27 1.06 -0.82; Ru(s) -5.61 2.17 -0.13; Ru(s) -5.40 -0.53 -0.15; Ru(s) -3.04 -1.63 -0.88"}}, "run_times": ["a search for a fragment's poses with the learned potential PET-MAD (97 atoms): 882 s on 16 vCPUs (Intel Xeon).", "a search for a step's saddles with the learned potential PET-MAD (97 atoms): 2,001 s on 16 vCPUs (Intel Xeon).", "rev-vdW-DF2 search for a saddle and its ends in our DFT code, with the learned potential PET-MAD choosing the steps (97 atoms): 793 s on 16 vCPUs (AMD EPYC).", "rev-vdW-DF2 relaxation of a slab in our DFT code (80 atoms): 45 s on 16 vCPUs (AMD EPYC).", "rev-vdW-DF2 single point on a slab in our DFT code, with a search for lower electronic states, 3 runs (80 to 97 atoms): 29 to 424 s each on 16 vCPUs (AMD EPYC).", "r²SCAN+rVV10 single point on a slab in our DFT code, with a search for lower electronic states, 2 runs (80 to 97 atoms): 156 to 553 s each on 16 vCPUs (AMD EPYC, Intel Xeon).", "optB88-vdW single point on a slab in our DFT code, with a search for lower electronic states, 2 runs (80 to 97 atoms): 54 to 209 s each on 16 vCPUs (AMD EPYC, Intel Xeon).", "RPBE single point on a slab in our DFT code, with a search for lower electronic states, 2 runs (80 to 97 atoms): 37 to 176 s each on 16 vCPUs (AMD EPYC, Intel Xeon).", "searches for saddles and their ends with a learned potential, and not DFT (97 atoms): 19 s on one shared H100.", "rev-vdW-DF2 force constants of an adsorbate by finite differences in our DFT code, 3 runs (97 atoms): 778 to 1,974 s each on 16 vCPUs (AMD EPYC, Intel Xeon)."]}